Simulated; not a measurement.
{"formula": "CrNi6Zn", "space_group": "P4/mmm", "property": "magnetic ordering temperature, exchange couplings and magnons", "method": {"name": "r²SCAN linear response, with a classical Monte Carlo", "program": "The DFT code and UppASD 6.0.2"}, "notes": ["The spins are turned slightly, with all the electrons free to relax, and the energy is mapped on E = −Σ J e·e over pairs of unit vectors, so a positive J favours parallel spins.", "The Curie–Weiss temperature is much rougher than an ordering temperature, and can have the wrong sign where couplings compete.", "A coupling's neighbours are the number of such pairs that an atom of its first site has, on average.", "An element's sites are numbered as they come in the structure.", "The remaining notes are on the crystal's structure and ground state.", "r²SCAN puts the magnetic metals Cr, Fe and Co too low in energy beside many of their compounds, so one that has been made can seem unstable, most of all where that element is among its competing phases.", "r²SCAN can give a metal moments that are too large, or that the real one lacks, and can choose the wrong order."], "caution": "Some of these results are doubtful; see the notes after them.", "structure": {"cell": {"a": 3.529, "c": 7.024}, "sites": [["Cr", "1a", 0, 0, 0], ["Ni", "1c", 0.5, 0.5, 0], ["Ni", "1d", 0.5, 0.5, 0.5], ["Ni", "4i", 0, 0.5, 0.2479], ["Zn", "1b", 0, 0, 0.5]], "relaxed_in": "r²SCAN", "starting_structure": "a calculated one from the Alexandria database"}, "values": {"curie_temperature_K": 401, "mean_field_temperature_K": 515, "curie_weiss_temperature_K": 515, "model_keeps_the_order": true, "magnon_bandwidth_meV": 186, "mean_spins_by_hirshfeld_partitioning_μB": {"Cr": 2.35}, "chief_couplings": [{"pair": "Cr–Cr", "distance_Å": 3.53, "neighbours": 4, "J_meV": 14.2}, {"pair": "Cr–Cr", "distance_Å": 4.99, "neighbours": 4, "J_meV": 17.0}, {"pair": "Cr–Cr", "distance_Å": 7.06, "neighbours": 4, "J_meV": 0.7}, {"pair": "Cr–Cr", "distance_Å": 7.86, "neighbours": 8, "J_meV": 1.1}, {"pair": "Cr–Cr", "distance_Å": 7.89, "neighbours": 8, "J_meV": -0.9}, {"pair": "Cr–Cr", "distance_Å": 9.98, "neighbours": 4, "J_meV": -3.0}]}, "ground_state": {"method": "r²SCAN", "program": "dft", "energy_above_hull_meV_per_atom": 2, "magnetic_order": "ferrimagnetic"}, "notes_on_the_results": {"notes": ["In this calculation it is a metal. The moments on Ni2 (0.50 μB) and Ni3 (0.31 μB) count as induced, and not as spins. Induced moments are by Hirshfeld's partitioning. The spins of Cr are given the atoms' own moments, by Hirshfeld's partitioning, since the DFT code's figure for the moment that turns with each is much smaller, or of the other sign. The magnons depend on that choice, and are rough.", "All of one atom's couplings add up to: Cr +133 meV. The model fades them out between 12 and 24 Å, and each sum is of the faded ones, though the chief couplings are given whole.", "In the model this order is stable against every small turn, so no spiral, canting or other order lies lower.", "The magnons are from linear spin-wave theory without anisotropy, and the stiffness D of ħω = Dq² is 2870 meV Å², the geometric mean of three principal values that run from 2200 to 3200. That is an exchange stiffness A of 7.4 pJ/m. The stiffness is for the crystal's own net moment, which is 0.24 times the sum of the model's spins. With the two so far apart, neither stiffness is given as a value. The higher magnons would be broadened by the electrons' spin flips.", "The response is on a k-mesh of 1,000 points, with a smearing of 0.1 eV.", "A metal's distant couplings converge slowly. In our test on 142 metals of up to 16 atoms, by the force theorem, a k-mesh 1.5 times as fine, with the couplings faded out by 36 Å, changed the mean-field temperature by a median 1%. It changed those stiffnesses and magnon speeds that we would give as values by a median 3%, and one in ten by over 14%, and it reversed the order's stability against small turns in 9 of the metals."]}, "run_times": {"this_property": ["r²SCAN single point (8 atoms, 192 k-points, spin-polarised, light settings): 9 s on 4 vCPUs (AMD EPYC).", "r²SCAN single point with exchange couplings (8 atoms, 1,000 k-points, spin-polarised): 25 min on 4 vCPUs (Intel Xeon).", "UppASD, classical Heisenberg Monte Carlo temperature scan with the model's ground state and spin waves (1 spin and 343 couplings per cell, supercells of some thousands of spins): 4.3 min on 2 vCPUs (Intel Xeon).", "Together these used 1.8 vCPU-hours."]}}